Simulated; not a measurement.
{"formula": "NiNbO4", "space_group": "I4_1md", "property": "relaxed structure and formation energy", "method": {"name": "r²SCAN+U (U = 2.4 eV on Ni)", "program": "dft", "known_error": "On oxides and halides with a U in our tests, it missed measured formation enthalpies by 0.03 eV per atom and volumes by 1% on average. Its competing phases and elements may have used one too. Put on one zero, their energies agreed within 0.13 meV per atom in nine of ten, but about one magnetic run in fifty ended in another state."}, "notes": ["A learned potential took the relaxation's first steps, and DFT finished it. No distortion of lower symmetry was looked for, except any that an order of spins or orbitals brings, so the crystal may be unstable against one.", "The hull is built from a list of measured and predicted phases of these elements, in the same method. Most of those were relaxed by a learned potential and then loosely by DFT, which in a few left the potential's cell as it was.", "The energies of the metals with a U, and of O₂, F₂ and Cl₂, each have a shift that is fitted to measured formation enthalpies.", "A label such as O1 counts that element's sites, in the structure's order.", "The formation energy is relative to Ni's fitted energy, bcc Nb and O₂'s fitted energy.", "In our tests on oxides, the gap in r²SCAN with a U missed measured ones by 0.5 eV on average, and was about as often too wide as too narrow.", "r²SCAN+U can choose the wrong magnetic order, or give one to a crystal that really has none."], "caution": "Some of these results are doubtful; see the notes after them.", "structure": {"cell": {"a": 6.622, "c": 5.869}, "sites": [["Ni", "4a", 0, 0, 0], ["Nb", "4a", 0, 0, 0.4952], ["O", "8b", 0, 0.1899, 0.2461], ["O", "8b", 0, 0.1967, 0.7572]], "relaxed_in": "r²SCAN+U (U = 2.4 eV on Ni)", "before_relaxation": {"source": "a calculated one from the Alexandria database", "space_group": "I4_1md", "cell": {"a": 6.731, "c": 5.955}, "sites": [["Ni", "4a", 0, 0, 0], ["Nb", "4a", 0, 0, 0.4966], ["O", "8b", 0, 0.1894, 0.2471], ["O", "8b", 0, 0.1967, 0.7566]]}}, "values": {"formation_energy_eV_per_atom": -2.086, "energy_above_hull_meV_per_atom": 110, "band_gap_eV": 0.85, "gap_is_direct": false, "least_direct_gap_eV": 1.01, "density_g_per_cm3": 5.56, "volume_Å3_per_atom": 10.72, "magnetic_order": "ferromagnetic", "kind_of_order_is_decided_in_this_method": true, "net_moment_μB_per_formula_unit": 1.0, "dimensions_of_bonding": 3, "is_polar": true, "nearest_neighbours_Å": {"Ni–O": 1.91, "Nb–O": 1.93}, "neighbours": {"Ni": "6 O (2 at 1.91, 2 at 1.93 and 2 at 2.05 Å) [NiO₆ octahedron, angles 82 to 97°]", "Nb": "6 O (2 at 1.93, 2 at 2.01 and 2 at 2.02 Å) [NbO₆ octahedron, angles 81 to 99°]", "O1": "2 Ni at 1.91 and 2.05 Å and 1 Nb at 1.93 Å", "O2": "1 Ni at 1.93 Å and 2 Nb at 2.01 and 2.02 Å"}, "shortest_distances_of_other_pairs_Å": {"Ni–Nb": 2.91, "Ni–Ni": 3.62, "Nb–Nb": 3.62}, "lowest_mixture_of_other_formulas": [{"formula": "NiNb2O6", "space_group": "Pbcn", "share_of_atoms": 0.75, "formation_energy_eV_per_atom": -2.65, "structure_is_from": "the Materials Project"}, {"formula": "Ni7O8", "space_group": "Fm-3m", "share_of_atoms": 0.179, "formation_energy_eV_per_atom": -1.166, "structure_is_from": "our own calculations"}, {"formula": "O2", "share_of_atoms": 0.071}], "energy_above_that_mixture_meV_per_atom": 110}, "notes_on_the_results": {"notes": ["Through its 6 O, Ni shares edges with 2 Nb, and corners with 4 Ni (Ni–O–Ni 132°) and 4 Nb. Through its 6 O, Nb shares edges with 2 Ni, and corners with 4 Ni and 4 Nb (Nb–O–Nb 128°).", "Another structure of this formula, one built by analogy with a form of FeNbO₄, in space group C2/m, lies 5 meV per atom below the crystal. That structure has a formation energy of −2.091 eV per atom and 12.2 Å³ per atom, and is listed with 12 atoms in its primitive cell. On its own mesh of k-points, that structure's gap is zero in r²SCAN+U (a full calculation may find another magnetic order, and a gap that differs by about 1 eV).", "Occupations of the d shells' natural orbitals, out of 1 for each spin, with U = 2.4 eV on Ni: Ni, majority 1.00 × 2, 0.99, 0.95, 0.70 and minority 1.00 × 2, 0.99, 0.30, 0.20.", "The electrons with a U may settle in several states, and this is the lowest that a search found in this cell.", "The band gap is indirect, from Γ to a point near k = (0.33, 0.33, 0.5). Both edges of the gap belong to the majority spin. The least direct gap within one spin lies at Γ. Here k is in the reciprocal axes of the conventional cell."]}, "run_times": {"relaxation_and_ground_state": ["The learned potential PET-OMat, first guess at the structure, which DFT may not use (12 atoms): 8 s on 4 vCPUs (Intel Xeon).", "r²SCAN+U single point, 15 runs: from 8 s (12 atoms, 5×5×5 k-mesh, light settings) to 42 s (24 atoms, 48 k-points, spin-polarised, light settings) on 4 vCPUs (AMD EPYC), summing to 4.9 min.", "r²SCAN+U single point, 6 runs (spin-polarised): from 17 s (24 atoms, 48 k-points, light settings) to 55 s (48 atoms, 96 k-points) on 16 vCPUs (AMD EPYC), summing to 3.3 min.", "r²SCAN+U search for the lowest filling of the orbitals, 3 runs (12 atoms, 3×3×3 k-mesh, spin-polarised, light settings): 9 to 35 s each on 4 vCPUs (AMD EPYC), summing to 61 s.", "r²SCAN+U relaxation, 4 runs (spin-polarised): from 13 s (12 atoms, 144 k-points, 6 steps) to 73 s (48 atoms, 36 k-points, 5 steps) on 16 vCPUs (AMD EPYC), summing to 2.8 min.", "r²SCAN+U single point with band energies (12 atoms, 384 k-points, bands at 96 k-points, spin-polarised): 17 s on 16 vCPUs (AMD EPYC).", "r²SCAN+U single point with band energies (12 atoms, 384 k-points, bands at 15 k-points, spin-polarised): 31 s on 4 vCPUs (AMD EPYC).", "Together these used 2.1 vCPU-hours."]}}